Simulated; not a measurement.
{"formula": "ZrTe", "space_group": "P4/nmm", "property": "orbital make-up of the electronic states", "method": {"name": "r²SCAN+rVV10, with Löwdin's projections of the states", "program": "our DFT code", "known_error": "In our tests on 61 crystals, our DFT code and VASP agreed within 0.05 eV on a centre and 1 point on a share nine times in ten, but another choice of orbitals often changes a share by 10 to 60% of itself, and typically moves a centre by 0.1 eV, or by 0.3 for an early metal's d and 0.7 for a metal's p."}, "notes": ["Our DFT code projects the states on free atoms' orbitals, made orthogonal by Löwdin's method, and our own script averages over energy, so counts and shares are approximate.", "A shell's centre is the mean energy of the middle 80% of its filled states, over all its element's atoms, and its marks are the means around their 10% and 90% points. Its count includes its share of the bonds, so a formally empty shell has one too.", "Energies are from the Fermi level, and states are counted down to −17 eV. A shell may have gaps between its marks, so its centre is a mean and needn't be a level. Weight in a distant band can pull a mark far out, and the centre too.", "Densities of states are of both spins, and are converged to about 5%, except beside narrow peaks and in dips. Those at the Fermi level are averaged over about 0.1 eV, so beside a steep edge they take in its tail.", "The rest of the states lies in shells that aren't named, such as most elements' outer s, or in no orbital, as between the atoms. Most metals' empty p shells aren't projected on, so their neighbours' counts and shares take in part of that weight.", "These states are calculated without spin–orbit coupling, which would split Te 5p."], "values": {"filled_shells": {"Zr 4d": {"electrons_per_atom": 3.2, "centre_eV": -2.62, "lower_mark_eV": -6.7, "upper_mark_eV": -0.5}, "Te 5s": {"electrons_per_atom": 1.7, "centre_eV": -12.45, "lower_mark_eV": -13.1, "upper_mark_eV": -9.3}, "Te 5p": {"electrons_per_atom": 4.3, "centre_eV": -4.18, "lower_mark_eV": -5.9, "upper_mark_eV": -2.5}}, "states_at_the_fermi_level_per_eV_per_atom": 0.37, "mean_states_per_eV_per_atom_in_ranges_from_the_fermi_level": {"−1.5 to 0 eV": 0.35, "−0.3 to 0 eV": 0.53, "0 to 0.3 eV": 0.5, "0 to 1.5 eV": 0.88}, "shares_at_the_fermi_level_percent": {"Zr 4d": 87, "Te 5p": 7, "Te 5s": 1, "the rest": 5}, "states_at_the_fermi_level_per_eV_per_atom_of_its_element": {"Zr 4d": 0.65, "Te 5s": 0.005, "Te 5p": 0.053}}, "structure": {"origin_choice": 2, "cell": {"a": 3.788, "c": 7.05}, "sites": [["Zr", "2c", 0.25, 0.25, 0.1295], ["Te", "2c", 0.25, 0.25, 0.6986]], "relaxed_in": "r²SCAN+rVV10", "starting_structure": "a calculated one from the Alexandria database"}, "ground_state": {"method": "r²SCAN+rVV10", "program": "our DFT code", "energy_above_hull_meV_per_atom": 54, "magnetic_order": "none"}, "notes_on_the_results": {"notes": ["Within 1.5 eV of the Fermi level the density of states, per eV and atom and averaged over about 0.1 eV, is highest (1.27) at +0.80 eV. Within 1.5 eV of the Fermi level it is lowest (0.18) at −0.60 eV.", "The remaining notes are on the crystal's structure and ground state.", "The crystal lies 54 meV per atom above another structure of this formula, a measured one (COD 1541211) in space group P-6m2."]}, "run_times": {"this_property": ["Our DFT code, r²SCAN+rVV10 single point with density of states (4 atoms, 405 k-points, 2,890-point k-mesh for the density of states): 26 s on 4 vCPUs (AMD EPYC)."]}}